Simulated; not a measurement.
{"material": "BePd on Ga₂AsP(110)", "family": "metallic compounds on III–V and II–VI semiconductors", "design": {"semiconductor": "Ga2AsP", "face": "(110)", "contact": "BePd"}, "name": "BePd on Ga₂AsP(110)", "semiconductor": "Ga2AsP", "semiconductor_face": "(110)", "contact": "BePd", "contact_structure": "relaxed from COD 9008808", "contact_space_group": "Pm-3m", "spin": "none, so any magnetic order is left out", "terminating_element": null, "segregated_element": null, "method": "Periodic cells of alternating semiconductor and contact, each with two interfaces and its own orientation of the contact, which takes the strain. The learned potential PET-MAD chose each cell's endings and arrangement. Our DFT code then relaxed all but the semiconductor's middle in r²SCAN (PAW, 480 eV). A barrier joins r²SCAN's Fermi level to the bulk's HSE06 band edges through the electrostatic potential in that middle, with spin–orbit coupling in the valence edge. It and the interface energy are means of the cell's two interfaces. The interface energy is against the bulk semiconductor and the strained contact, whose strain energy is the learned potential's, at the chemical potentials given, which are in the middle of any range that is left free, and against the pure element for any added atoms. That with no reservoir has each cell at the potentials that favour it least, of those that the two crystals allow with the difference between the two mixed elements held as given. A relaxation has settled once its forces are under 0.12 eV/Å and the next step promises under 0.03 eV, or once they are under 0.35 eV/Å and two steps have gained under 0.03 eV.", "check_against_measurements": {"summary": "This method failed its comparison with measurements on such contacts. Against 47 published barriers of cleanly laid contacts on III–V crystals, nearly all pure metals and two on an antimony-covered face, it was 0.30 eV off (root mean square), and 0.19 eV too low on average. The difference between two contacts on one crystal was 0.22 eV off, which is worse than the 0.17 eV of predicting none, though the difference between two semiconductors under one metal did beat that. These compounds, the ordered alloys and interface energies are unchecked. So these values are this method's, and aren't known to be a real contact's.", "properties": {}}, "notes": ["arsenic's chemical potential is against its layers as r²SCAN relaxed them, which lie much further apart than in grey arsenic", "every interface is clean and at 0 K; the search lets the outer 3 to 4 Å of each crystal mix, which for a reactive metal can take up most or all of the contact, as that may be only 11 Å thick", "the search is short and can miss the lowest arrangement, and the barriers have no image lowering or band bending", "the k-mesh is shifted to leave out the zone's centre, so states at a band's very edge aren't sampled; a negative barrier means that the Fermi level lies in the band, and its size is rough", "VASP supplied the band edges' small steps from the k-mesh to the true extrema, and the spin–orbit shift", "the two mixed elements' chemical potentials differ as the energies of formation of GaAs and GaP do, or as nearly as the contact allows", "Ga₂AsP is an ordered crystal, which stands for the alloy with equal parts"], "electron_barrier_eV": 1.03, "hole_barrier_eV": 0.78, "hse06_band_gap_eV": 1.81, "interface_energy_J_per_m2": 0.97, "interface_energy_with_no_reservoir_J_per_m2": 1.43, "values_are": "means over the cells", "cells_without_a_result": 0, "barrier_standard_error_eV": 0.08, "barrier_standard_error_is": "from the 0.14 eV by which such a contact's cells usually scatter", "chemical_potentials_against_the_elements_eV": {"Ga": -0.44, "As": -0.44, "P": -0.59, "Be": -0.58, "Pd": -0.58}, "cells": [{"contact_face": "(110)", "contact_strains_percent": [-1.1, -1.2], "area_angstrom2": 43.7, "formula": "As12Be24Ga28P14Pd28", "electron_barrier_eV": 1.11, "hole_barrier_eV": 0.7, "interface_energy_J_per_m2": 0.94, "rough_electron_barriers_at_the_semiconductors_upper_and_lower_faces_from_the_field_in_its_middle_eV": [1.03, 1.2], "k_mesh": [4, 4, 1], "largest_force_eV_per_angstrom": 0.043, "relaxation_settled": true, "thickest_mixed_layer_angstrom": 0.0, "contact_atoms": 52, "contact_atoms_over_3.6_angstrom_from_the_semiconductors": 34, "structure_from_the_learned_potential": {"lattice_angstrom": [[3.93, 5.561, 0.0], [-3.93, 5.561, 0.0], [2.272, -1.553, 39.941]], "species": ["Be", "Be", "Be", "Be", "Pd", "Pd", "Pd", "Pd", "Pd", "Pd", "Be", "Pd", "Pd", "Ga", "Ga", "Ga", "P", "Ga", "P", "Ga", "Ga", "As", "As", "Ga", "P", "Ga", "P", "As", "Ga", "As", "Ga", "Ga", "P", "Ga", "P", "As", "Ga", "As", "Ga", "Ga", "P", "Ga", "P", "As", "Ga", "As", "Ga", "Ga", "P", "Ga", "P", "As", "As", "Ga", "Ga", "Ga", "Ga", "P", "P", "As", "Ga", "Ga", "As", "Ga", "P", "P", "Ga", "Pd", "Pd", "Pd", "Pd", "Be", "Be", "Be", "Pd", "Pd", "Be", "Pd", "Pd", "Be", "Be", "Be", "Pd", "Be", "Pd", "Be", "Pd", "Be", "Pd", "Be", "Pd", "Be", "Pd", "Be", "Pd", "Be", "Pd", "Be", "Pd", "Be", "Pd", "Be", "Pd", "Be", "Pd", "Be"], "cartesian_positions_angstrom": [[-0.62, 8.428, -14.132], [-0.619, 2.876, -14.112], [-0.625, 5.698, -14.109], [3.312, 5.717, -14.099], [1.388, 4.277, -14.161], [-2.543, 4.283, -14.14], [1.314, 7.068, -14.123], [-2.614, 7.065, -14.1], [-0.551, 9.897, -12.165], [-0.585, 4.33, -12.143], [1.385, 5.635, -12.19], [-0.622, 7.066, -12.115], [-0.671, 1.519, -12.092], [1.372, 3.003, -11.511], [1.356, 8.58, -11.384], [0.055, 11.061, -10.001], [-1.968, 6.945, -9.793], [0.004, 5.527, -9.939], [1.982, 6.919, -9.729], [-1.946, 8.303, -7.838], [1.974, 8.31, -7.796], [0.009, 9.745, -7.904], [0.005, 4.173, -7.89], [0.004, 0.04, -5.913], [-1.964, 6.949, -5.889], [-0.001, 5.605, -5.907], [1.967, 6.94, -5.873], [0.0, 9.732, -3.931], [-1.965, 8.293, -3.931], [0.0, 4.171, -3.931], [1.965, 8.293, -3.931], [0.0, 0.049, -1.965], [-1.965, 6.951, -1.965], [0.0, 5.61, -1.965], [1.965, 6.951, -1.965], [0.0, 9.732, 0.0], [-1.965, 8.293, 0.0], [0.0, 4.171, 0.0], [1.965, 8.293, 0.0], [0.0, 0.049, 1.965], [-1.965, 6.951, 1.965], [0.0, 5.61, 1.965], [1.965, 6.951, 1.965], [0.0, 9.732, 3.931], [-1.965, 8.293, 3.931], [0.0, 4.171, 3.931], [1.965, 8.293, 3.931], [-0.005, 0.041, 5.895], [-1.972, 6.946, 5.889], [-0.006, 5.601, 5.904], [1.96, 6.944, 5.892], [-0.007, 9.721, 7.858], [-0.01, 4.172, 7.884], [-1.978, 8.295, 7.846], [1.961, 8.289, 7.854], [-0.009, 11.159, 9.819], [-0.018, 5.605, 9.863], [-1.985, 6.947, 9.808], [1.958, 6.936, 9.818], [-0.015, 9.684, 11.774], [-2.018, 8.309, 11.748], [1.975, 8.29, 11.766], [-0.029, 4.197, 11.867], [0.054, 11.187, 13.64], [-1.938, 7.072, 13.764], [2.018, 7.004, 13.781], [-0.044, 5.636, 13.863], [-2.323, 5.468, 15.727], [1.631, 8.266, 15.767], [1.623, 5.448, 15.788], [1.652, 2.692, 15.786], [-0.356, 1.401, 15.868], [-0.326, 4.01, 15.873], [-0.322, 9.709, 15.911], [-0.343, 5.529, 17.791], [3.597, 5.536, 17.826], [-2.291, 4.127, 17.714], [-0.308, 8.301, 17.829], [-0.309, 2.737, 17.851], [-2.279, 6.907, 17.733], [1.63, 6.913, 17.734], [1.644, 4.118, 17.743], [1.652, 2.735, 19.812], [-0.318, 6.899, 19.807], [1.641, 5.516, 19.796], [-0.318, 9.67, 19.804], [1.661, 8.296, 19.81], [-0.318, 1.344, 19.846], [-2.292, 5.515, 19.794], [-0.319, 4.156, 19.798], [-0.304, 2.739, 21.827], [-2.28, 6.903, 21.799], [-0.322, 5.512, 21.817], [1.653, 4.123, 21.795], [-0.304, 8.292, 21.816], [1.653, 6.907, 21.798], [3.611, 5.512, 21.815], [-2.28, 4.124, 21.796], [1.668, 8.294, 23.813], [-0.308, 1.363, 23.838], [-2.296, 5.512, 23.813], [-0.309, 4.124, 23.878], [1.681, 2.731, 23.813], [-0.31, 6.87, 23.84], [1.645, 5.511, 23.807], [-0.309, 9.687, 23.846]]}, "structure_relaxed_in_r2scan": {"lattice_angstrom": [[3.93, 5.561, 0.0], [-3.93, 5.561, 0.0], [2.21, -1.557, 39.908]], "species": ["Be", "Be", "Be", "Be", "Pd", "Pd", "Pd", "Pd", "Pd", "Pd", "Be", "Pd", "Pd", "Ga", "Ga", "Ga", "P", "Ga", "P", "Ga", "Ga", "As", "As", "Ga", "P", "Ga", "P", "As", "Ga", "As", "Ga", "Ga", "P", "Ga", "P", "As", "Ga", "As", "Ga", "Ga", "P", "Ga", "P", "As", "Ga", "As", "Ga", "Ga", "P", "Ga", "P", "As", "As", "Ga", "Ga", "Ga", "Ga", "P", "P", "As", "Ga", "Ga", "As", "Ga", "P", "P", "Ga", "Pd", "Pd", "Pd", "Pd", "Be", "Be", "Be", "Pd", "Pd", "Be", "Pd", "Pd", "Be", "Be", "Be", "Pd", "Be", "Pd", "Be", "Pd", "Be", "Pd", "Be", "Pd", "Be", "Pd", "Be", "Pd", "Be", "Pd", "Be", "Pd", "Be", "Pd", "Be", "Pd", "Be", "Pd", "Be"], "cartesian_positions_angstrom": [[-0.592, 8.432, -14.132], [-0.59, 2.879, -14.106], [-0.604, 5.693, -14.118], [3.347, 5.712, -14.095], [1.407, 4.284, -14.16], [-2.52, 4.28, -14.134], [1.352, 7.062, -14.142], [-2.582, 7.077, -14.088], [-0.548, 9.897, -12.174], [-0.54, 4.332, -12.147], [1.406, 5.622, -12.137], [-0.569, 7.054, -12.167], [-0.672, 1.524, -12.117], [1.395, 2.94, -11.538], [1.37, 8.593, -11.41], [0.007, 11.049, -9.99], [-2.004, 6.929, -9.77], [-0.035, 5.531, -9.941], [1.95, 6.921, -9.726], [-1.974, 8.292, -7.826], [1.952, 8.314, -7.791], [-0.023, 9.738, -7.88], [-0.014, 4.178, -7.878], [-0.009, 0.043, -5.909], [-1.977, 6.948, -5.877], [-0.011, 5.608, -5.907], [1.957, 6.944, -5.869], [0.0, 9.732, -3.931], [-1.965, 8.293, -3.931], [0.0, 4.171, -3.931], [1.965, 8.293, -3.931], [0.0, 0.049, -1.965], [-1.965, 6.951, -1.965], [0.0, 5.61, -1.965], [1.965, 6.951, -1.965], [0.0, 9.732, 0.0], [-1.965, 8.293, 0.0], [0.0, 4.171, 0.0], [1.965, 8.293, 0.0], [0.0, 0.049, 1.965], [-1.965, 6.951, 1.965], [0.0, 5.61, 1.965], [1.965, 6.951, 1.965], [0.0, 9.732, 3.931], [-1.965, 8.293, 3.931], [0.0, 4.171, 3.931], [1.965, 8.293, 3.931], [-0.002, 0.042, 5.896], [-1.97, 6.953, 5.894], [-0.004, 5.602, 5.904], [1.963, 6.951, 5.896], [-0.004, 9.727, 7.859], [-0.008, 4.178, 7.884], [-1.975, 8.291, 7.856], [1.963, 8.284, 7.863], [-0.001, 11.162, 9.822], [-0.012, 5.612, 9.862], [-1.98, 6.955, 9.823], [1.965, 6.94, 9.83], [-0.005, 9.682, 11.76], [-2.013, 8.322, 11.756], [1.983, 8.291, 11.776], [-0.023, 4.203, 11.85], [0.084, 11.174, 13.648], [-1.919, 7.073, 13.764], [2.048, 7.001, 13.789], [-0.02, 5.645, 13.856], [-2.305, 5.475, 15.739], [1.66, 8.276, 15.782], [1.643, 5.45, 15.791], [1.65, 2.686, 15.806], [-0.355, 1.404, 15.877], [-0.309, 4.008, 15.859], [-0.304, 9.682, 15.882], [-0.327, 5.535, 17.789], [3.613, 5.538, 17.818], [-2.276, 4.136, 17.708], [-0.3, 8.3, 17.832], [-0.31, 2.733, 17.866], [-2.273, 6.903, 17.727], [1.64, 6.906, 17.723], [1.655, 4.126, 17.747], [1.651, 2.736, 19.814], [-0.318, 6.889, 19.801], [1.649, 5.516, 19.782], [-0.318, 9.678, 19.801], [1.66, 8.3, 19.818], [-0.316, 1.337, 19.854], [-2.294, 5.51, 19.775], [-0.314, 4.167, 19.792], [-0.31, 2.74, 21.823], [-2.294, 6.896, 21.776], [-0.338, 5.513, 21.798], [1.649, 4.128, 21.772], [-0.313, 8.285, 21.802], [1.65, 6.903, 21.779], [3.604, 5.514, 21.802], [-2.293, 4.126, 21.782], [1.646, 8.294, 23.784], [-0.33, 1.359, 23.825], [-2.313, 5.511, 23.782], [-0.33, 4.128, 23.875], [1.661, 2.729, 23.783], [-0.33, 6.867, 23.832], [1.618, 5.508, 23.769], [-0.332, 9.686, 23.817]]}}, {"contact_face": "(100)", "contact_strains_percent": [4.8, -1.1], "area_angstrom2": 65.6, "formula": "As21Be32Ga45P24Pd40", "electron_barrier_eV": 0.93, "hole_barrier_eV": 0.88, "interface_energy_J_per_m2": 0.85, "k_mesh": [6, 2, 1], "largest_force_eV_per_angstrom": 0.069, "relaxation_settled": true, "thickest_mixed_layer_angstrom": 0.0, "contact_atoms": 72, "contact_atoms_over_3.6_angstrom_from_the_semiconductors": 46, "structure_from_the_learned_potential": {"lattice_angstrom": [[0.0, 5.561, 0.0], [-11.791, 0.0, 0.0], [2.923, -0.021, 42.38]], "species": ["Pd", "Pd", "Pd", "Pd", "Pd", "Pd", "Pd", "Pd", "Be", "Be", "Be", "Be", "Be", "Be", "Be", "Be", "Pd", "Pd", "Pd", "Pd", "Pd", "Pd", "Pd", "Pd", "P", "Ga", "Ga", "Ga", "P", "P", "Ga", "As", "As", "Ga", "Ga", "As", "P", "Ga", "Ga", "P", "P", "Ga", "Ga", "Ga", "Ga", "As", "As", "As", "Ga", "P", "Ga", "P", "Ga", "P", "As", "Ga", "As", "Ga", "As", "Ga", "Ga", "P", "Ga", "P", "Ga", "P", "As", "Ga", "As", "Ga", "As", "Ga", "Ga", "P", "Ga", "P", "Ga", "P", "As", "Ga", "As", "Ga", "As", "Ga", "Ga", "P", "Ga", "P", "Ga", "P", "As", "As", "As", "Ga", "Ga", "Ga", "Ga", "P", "P", "Ga", "Ga", "P", "As", "Ga", "Ga", "As", "As", "Ga", "P", "P", "Ga", "Ga", "Ga", "P", "Pd", "Pd", "Pd", "Pd", "Pd", "Pd", "Pd", "Pd", "Be", "Be", "Be", "Be", "Be", "Be", "Be", "Be", "Pd", "Pd", "Pd", "Pd", "Pd", "Pd", "Pd", "Pd", "Be", "Be", "Be", "Be", "Be", "Be", "Be", "Be", "Pd", "Pd", "Pd", "Pd", "Pd", "Pd", "Pd", "Pd", "Be", "Be", "Be", "Be", "Be", "Be", "Be", "Be"], "cartesian_positions_angstrom": [[-3.441, 3.298, -18.472], [-0.453, 3.299, -18.499], [-0.461, 0.506, -18.487], [-3.434, 0.505, -18.459], [-9.323, 0.509, -18.379], [-6.375, 0.509, -18.356], [-6.385, 3.292, -18.347], [-9.314, 3.292, -18.371], [-1.944, 1.917, -17.227], [-4.858, 4.664, -17.024], [-10.833, 4.665, -17.037], [-1.948, 4.671, -17.056], [-7.852, 1.893, -16.993], [-4.84, 1.92, -17.0], [-10.852, 1.92, -17.014], [-7.85, 4.687, -16.955], [-3.344, 3.262, -15.708], [-0.554, 3.262, -15.72], [-3.339, 0.535, -15.694], [-0.558, 0.536, -15.71], [-9.427, 0.506, -15.601], [-6.271, 0.506, -15.591], [-6.347, 3.281, -15.542], [-9.355, 3.282, -15.551], [-1.948, 1.894, -14.254], [-4.647, 4.701, -14.134], [-11.053, 4.705, -14.138], [-7.852, 4.795, -14.016], [-8.958, 1.834, -13.689], [-6.741, 1.833, -13.684], [-1.952, 2.692, -12.011], [-11.709, 4.115, -11.865], [-3.988, 4.114, -11.862], [-9.724, 2.732, -11.613], [-5.975, 2.732, -11.61], [-7.85, 4.275, -11.64], [-1.958, 1.385, -9.963], [0.009, 5.595, -9.893], [-3.924, 5.594, -9.891], [-9.835, 1.376, -9.725], [-5.872, 1.374, -9.724], [-7.854, 5.686, -9.698], [-1.959, 2.701, -7.931], [-9.848, 2.754, -7.803], [-5.861, 2.754, -7.802], [-0.021, 4.174, -7.901], [-3.897, 4.174, -7.899], [-7.855, 4.152, -7.826], [-7.858, 0.053, -5.88], [-9.838, 1.378, -5.878], [-3.907, 0.036, -5.906], [-5.879, 1.378, -5.877], [-0.018, 0.036, -5.906], [-1.963, 1.4, -5.926], [-7.861, 4.171, -3.931], [-9.826, 2.732, -3.931], [-3.93, 4.171, -3.931], [-5.896, 2.732, -3.931], [0.0, 4.171, -3.931], [-1.965, 2.732, -3.931], [-7.861, 0.049, -1.965], [-9.826, 1.39, -1.965], [-3.93, 0.049, -1.965], [-5.896, 1.39, -1.965], [0.0, 0.049, -1.965], [-1.965, 1.39, -1.965], [-7.861, 4.171, 0.0], [-9.826, 2.732, 0.0], [-3.93, 4.171, 0.0], [-5.896, 2.732, 0.0], [0.0, 4.171, 0.0], [-1.965, 2.732, 0.0], [-7.861, 0.049, 1.965], [-9.826, 1.39, 1.965], [-3.93, 0.049, 1.965], [-5.896, 1.39, 1.965], [0.0, 0.049, 1.965], [-1.965, 1.39, 1.965], [-7.861, 4.171, 3.931], [-9.826, 2.732, 3.931], [-3.93, 4.171, 3.931], [-5.896, 2.732, 3.931], [0.0, 4.171, 3.931], [-1.965, 2.732, 3.931], [-7.865, 0.049, 5.882], [-9.844, 1.376, 5.875], [-3.914, 0.034, 5.908], [-5.886, 1.375, 5.875], [-0.024, 0.033, 5.908], [-1.969, 1.396, 5.923], [-7.866, 4.147, 7.828], [-3.908, 4.167, 7.899], [-0.032, 4.167, 7.899], [-9.859, 2.748, 7.803], [-5.873, 2.748, 7.802], [-1.97, 2.695, 7.93], [-7.87, 5.679, 9.702], [-5.888, 1.368, 9.723], [-9.851, 1.367, 9.723], [-3.941, 5.586, 9.89], [-0.008, 5.585, 9.892], [-1.974, 1.375, 9.959], [-7.866, 4.266, 11.643], [-5.992, 2.722, 11.612], [-9.74, 2.721, 11.611], [-11.73, 4.096, 11.859], [-4.007, 4.104, 11.862], [-1.977, 2.677, 12.01], [-8.974, 1.826, 13.685], [-6.756, 1.828, 13.69], [-7.865, 4.784, 14.018], [-11.076, 4.69, 14.129], [-4.66, 4.693, 14.136], [-1.979, 1.881, 14.253], [-9.374, 3.27, 15.543], [-6.361, 3.27, 15.554], [-6.285, 0.494, 15.596], [-9.453, 0.493, 15.586], [-0.588, 0.522, 15.696], [-3.365, 0.522, 15.712], [-0.582, 3.247, 15.708], [-3.372, 3.247, 15.722], [-7.865, 4.676, 16.948], [-4.864, 1.906, 17.014], [-10.877, 1.905, 16.999], [-7.865, 1.879, 16.99], [-1.977, 4.655, 17.054], [-10.858, 4.651, 17.022], [-4.882, 4.651, 17.036], [-1.978, 1.903, 17.226], [-9.331, 3.276, 18.348], [-6.404, 3.276, 18.373], [-6.395, 0.493, 18.376], [-9.341, 0.493, 18.355], [-3.464, 0.49, 18.488], [-0.491, 0.489, 18.463], [-3.471, 3.282, 18.502], [-0.483, 3.283, 18.473], [-4.955, 4.666, 19.826], [-1.986, 4.667, 19.846], [-10.785, 4.667, 19.805], [-7.857, 4.668, 19.758], [-4.948, 1.884, 19.809], [-1.986, 1.883, 19.843], [-10.793, 1.883, 19.79], [-7.857, 1.88, 19.76], [-3.471, 3.271, 21.25], [-0.501, 3.273, 21.191], [-9.322, 3.273, 21.132], [-6.396, 3.271, 21.191], [-3.47, 0.492, 21.242], [-0.501, 0.493, 21.191], [-9.323, 0.494, 21.138], [-6.396, 0.493, 21.189], [-4.936, 4.666, 22.619], [-2.005, 4.664, 22.572], [-10.804, 4.665, 22.532], [-7.837, 4.664, 22.55], [-4.936, 1.877, 22.616], [-1.998, 1.88, 22.586], [-10.805, 1.881, 22.534], [-7.845, 1.881, 22.567]]}, "structure_relaxed_in_r2scan": {"lattice_angstrom": [[0.0, 5.561, 0.0], [-11.791, 0.0, 0.0], [2.927, -0.017, 42.356]], "species": ["Pd", "Pd", "Pd", "Pd", "Pd", "Pd", "Pd", "Pd", "Be", "Be", "Be", "Be", "Be", "Be", "Be", "Be", "Pd", "Pd", "Pd", "Pd", "Pd", "Pd", "Pd", "Pd", "P", "Ga", "Ga", "Ga", "P", "P", "Ga", "As", "As", "Ga", "Ga", "As", "P", "Ga", "Ga", "P", "P", "Ga", "Ga", "Ga", "Ga", "As", "As", "As", "Ga", "P", "Ga", "P", "Ga", "P", "As", "Ga", "As", "Ga", "As", "Ga", "Ga", "P", "Ga", "P", "Ga", "P", "As", "Ga", "As", "Ga", "As", "Ga", "Ga", "P", "Ga", "P", "Ga", "P", "As", "Ga", "As", "Ga", "As", "Ga", "Ga", "P", "Ga", "P", "Ga", "P", "As", "As", "As", "Ga", "Ga", "Ga", "Ga", "P", "P", "Ga", "Ga", "P", "As", "Ga", "Ga", "As", "As", "Ga", "P", "P", "Ga", "Ga", "Ga", "P", "Pd", "Pd", "Pd", "Pd", "Pd", "Pd", "Pd", "Pd", "Be", "Be", "Be", "Be", "Be", "Be", "Be", "Be", "Pd", "Pd", "Pd", "Pd", "Pd", "Pd", "Pd", "Pd", "Be", "Be", "Be", "Be", "Be", "Be", "Be", "Be", "Pd", "Pd", "Pd", "Pd", "Pd", "Pd", "Pd", "Pd", "Be", "Be", "Be", "Be", "Be", "Be", "Be", "Be"], "cartesian_positions_angstrom": [[-3.439, 3.295, -18.471], [-0.459, 3.295, -18.501], [-0.472, 0.506, -18.492], [-3.429, 0.508, -18.462], [-9.324, 0.515, -18.366], [-6.377, 0.514, -18.346], [-6.387, 3.292, -18.346], [-9.315, 3.292, -18.374], [-1.954, 1.915, -17.225], [-4.847, 4.675, -17.028], [-10.833, 4.676, -17.053], [-1.958, 4.673, -17.073], [-7.852, 1.886, -16.949], [-4.836, 1.909, -16.995], [-10.852, 1.908, -17.022], [-7.857, 4.685, -16.935], [-3.333, 3.266, -15.728], [-0.566, 3.267, -15.749], [-3.323, 0.542, -15.708], [-0.575, 0.541, -15.732], [-9.471, 0.498, -15.555], [-6.235, 0.498, -15.559], [-6.302, 3.287, -15.56], [-9.41, 3.284, -15.572], [-1.948, 1.908, -14.277], [-4.585, 4.699, -14.141], [-11.125, 4.698, -14.144], [-7.844, 4.791, -14.046], [-8.939, 1.875, -13.693], [-6.767, 1.868, -13.687], [-1.952, 2.678, -12.008], [-11.72, 4.111, -11.853], [-3.984, 4.106, -11.853], [-9.724, 2.74, -11.605], [-5.98, 2.736, -11.603], [-7.851, 4.274, -11.636], [-1.958, 1.385, -9.953], [0.004, 5.597, -9.891], [-3.919, 5.594, -9.892], [-9.836, 1.376, -9.72], [-5.87, 1.374, -9.718], [-7.853, 5.685, -9.706], [-1.96, 2.699, -7.931], [-9.849, 2.751, -7.804], [-5.861, 2.75, -7.803], [-0.021, 4.177, -7.896], [-3.898, 4.177, -7.895], [-7.855, 4.151, -7.826], [-7.858, 0.054, -5.886], [-9.837, 1.38, -5.875], [-3.908, 0.04, -5.908], [-5.879, 1.38, -5.874], [-0.016, 0.039, -5.908], [-1.962, 1.4, -5.919], [-7.861, 4.171, -3.931], [-9.826, 2.732, -3.931], [-3.93, 4.171, -3.931], [-5.896, 2.732, -3.931], [0.0, 4.171, -3.931], [-1.965, 2.732, -3.931], [-7.861, 0.049, -1.965], [-9.826, 1.39, -1.965], [-3.93, 0.049, -1.965], [-5.896, 1.39, -1.965], [0.0, 0.049, -1.965], [-1.965, 1.39, -1.965], [-7.861, 4.171, 0.0], [-9.826, 2.732, 0.0], [-3.93, 4.171, 0.0], [-5.896, 2.732, 0.0], [0.0, 4.171, 0.0], [-1.965, 2.732, 0.0], [-7.861, 0.049, 1.965], [-9.826, 1.39, 1.965], [-3.93, 0.049, 1.965], [-5.896, 1.39, 1.965], [0.0, 0.049, 1.965], [-1.965, 1.39, 1.965], [-7.861, 4.171, 3.931], [-9.826, 2.732, 3.931], [-3.93, 4.171, 3.931], [-5.896, 2.732, 3.931], [0.0, 4.171, 3.931], [-1.965, 2.732, 3.931], [-7.863, 0.051, 5.888], [-9.842, 1.378, 5.875], [-3.914, 0.037, 5.91], [-5.884, 1.378, 5.876], [-0.022, 0.037, 5.91], [-1.968, 1.399, 5.92], [-7.865, 4.147, 7.827], [-3.908, 4.173, 7.898], [-0.03, 4.172, 7.896], [-9.859, 2.745, 7.806], [-5.872, 2.746, 7.807], [-1.969, 2.694, 7.934], [-7.867, 5.677, 9.71], [-5.885, 1.369, 9.723], [-9.85, 1.367, 9.721], [-3.934, 5.591, 9.894], [-0.01, 5.587, 9.896], [-1.971, 1.378, 9.955], [-7.868, 4.266, 11.641], [-5.996, 2.731, 11.61], [-9.738, 2.726, 11.608], [-11.735, 4.096, 11.857], [-3.999, 4.102, 11.856], [-1.977, 2.669, 12.012], [-8.951, 1.856, 13.694], [-6.779, 1.864, 13.699], [-7.874, 4.78, 14.053], [-11.136, 4.688, 14.146], [-4.591, 4.686, 14.149], [-1.98, 1.896, 14.283], [-9.419, 3.275, 15.566], [-6.306, 3.272, 15.577], [-6.244, 0.486, 15.561], [-9.487, 0.486, 15.564], [-0.606, 0.529, 15.714], [-3.352, 0.528, 15.739], [-0.595, 3.254, 15.735], [-3.361, 3.254, 15.756], [-7.86, 4.673, 16.938], [-4.867, 1.895, 17.029], [-10.884, 1.895, 17.001], [-7.865, 1.872, 16.952], [-1.969, 4.659, 17.079], [-10.871, 4.662, 17.034], [-4.885, 4.663, 17.06], [-1.973, 1.901, 17.231], [-9.331, 3.278, 18.352], [-6.404, 3.277, 18.38], [-6.395, 0.5, 18.373], [-9.342, 0.499, 18.352], [-3.454, 0.491, 18.499], [-0.498, 0.493, 18.469], [-3.468, 3.28, 18.509], [-0.488, 3.281, 18.478], [-4.958, 4.669, 19.817], [-1.982, 4.662, 19.846], [-10.788, 4.665, 19.791], [-7.861, 4.672, 19.741], [-4.945, 1.885, 19.814], [-1.984, 1.89, 19.854], [-10.796, 1.888, 19.787], [-7.86, 1.882, 19.752], [-3.474, 3.276, 21.248], [-0.5, 3.276, 21.182], [-9.318, 3.276, 21.115], [-6.396, 3.277, 21.182], [-3.468, 0.493, 21.243], [-0.5, 0.493, 21.182], [-9.324, 0.493, 21.12], [-6.396, 0.496, 21.182], [-4.932, 4.671, 22.622], [-2.003, 4.664, 22.572], [-10.81, 4.661, 22.518], [-7.834, 4.668, 22.546], [-4.932, 1.881, 22.61], [-1.996, 1.887, 22.576], [-10.808, 1.889, 22.51], [-7.847, 1.884, 22.55]]}}, {"contact_face": "(110)", "contact_strains_percent": [-1.1, -1.2], "area_angstrom2": 65.6, "formula": "As21Be39Ga39P18Pd42", "electron_barrier_eV": 1.04, "hole_barrier_eV": 0.77, "interface_energy_J_per_m2": 1.12, "k_mesh": [4, 4, 1], "largest_force_eV_per_angstrom": 0.08, "relaxation_settled": true, "thickest_mixed_layer_angstrom": 0.0, "contact_atoms": 81, "contact_atoms_over_3.6_angstrom_from_the_semiconductors": 59, "structure_from_the_learned_potential": {"lattice_angstrom": [[3.93, 5.561, 0.0], [-7.861, 5.561, 0.0], [-0.434, 2.952, 39.68]], "species": ["Pd", "Be", "Be", "Be", "Be", "Pd", "Be", "Pd", "Be", "Pd", "Pd", "Pd", "Pd", "Pd", "Be", "Be", "Pd", "Be", "Pd", "Pd", "Be", "Pd", "Ga", "As", "Ga", "As", "As", "Ga", "P", "P", "P", "Ga", "Ga", "Ga", "Ga", "Ga", "Ga", "As", "As", "As", "Ga", "P", "Ga", "P", "Ga", "P", "As", "Ga", "As", "Ga", "As", "Ga", "Ga", "P", "Ga", "P", "Ga", "P", "As", "Ga", "As", "Ga", "As", "Ga", "Ga", "P", "Ga", "P", "Ga", "P", "As", "Ga", "As", "Ga", "As", "Ga", "Ga", "P", "Ga", "P", "Ga", "P", "As", "As", "As", "Ga", "Ga", "Ga", "Ga", "Ga", "Ga", "P", "P", "P", "Ga", "As", "As", "Ga", "Ga", "As", "Be", "Pd", "Pd", "Be", "Pd", "Be", "Pd", "Be", "Pd", "Pd", "Be", "Pd", "Pd", "Pd", "Pd", "Be", "Be", "Pd", "Be", "Be", "Be", "Pd", "Be", "Pd", "Be", "Pd", "Be", "Pd", "Be", "Pd", "Be", "Pd", "Be", "Pd", "Be", "Pd", "Be", "Pd", "Be", "Pd", "Be", "Pd", "Be", "Pd", "Be", "Pd", "Be", "Pd", "Be", "Pd", "Be", "Pd", "Be", "Pd", "Be", "Pd", "Be", "Pd", "Be"], "cartesian_positions_angstrom": [[-3.867, 6.807, -15.888], [-0.594, 1.697, -15.723], [-3.174, 9.11, -15.718], [0.732, 6.352, -15.695], [-1.883, 5.436, -15.721], [0.066, 4.024, -15.787], [-5.838, 8.168, -15.678], [2.698, 4.893, -15.768], [-4.518, 4.484, -15.626], [-2.546, 3.158, -15.7], [-6.495, 5.839, -15.739], [-1.24, 7.742, -15.67], [2.079, 6.757, -13.796], [-4.403, 8.417, -13.766], [1.441, 4.487, -13.82], [-5.298, 6.318, -13.803], [-0.553, 5.892, -13.736], [-3.877, 10.972, -13.821], [0.724, 2.199, -13.72], [-3.278, 5.276, -13.736], [0.175, 8.236, -13.682], [-1.87, 9.552, -13.534], [-2.263, 7.257, -12.421], [-0.014, 4.245, -11.896], [-1.915, 2.654, -11.808], [-3.856, 10.004, -11.843], [-3.979, 4.042, -11.734], [-5.796, 8.395, -11.62], [-1.994, 6.95, -9.98], [1.978, 6.969, -9.791], [-5.835, 6.975, -9.769], [-0.009, 5.646, -9.832], [-3.901, 5.579, -9.789], [-3.9, 11.257, -9.736], [-1.972, 8.269, -7.945], [-1.957, 2.74, -7.828], [-5.886, 8.329, -7.814], [0.0, 4.181, -7.876], [-3.908, 9.735, -7.853], [-3.938, 4.138, -7.846], [-3.929, 5.601, -5.894], [-1.971, 6.952, -5.934], [0.012, 0.052, -5.882], [-5.887, 6.954, -5.885], [-0.005, 5.608, -5.898], [1.969, 6.943, -5.885], [-3.93, 4.171, -3.931], [-1.965, 8.293, -3.931], [-3.93, 9.732, -3.931], [-5.896, 8.293, -3.931], [0.0, 4.171, -3.931], [-1.965, 2.732, -3.931], [-3.93, 5.61, -1.965], [-1.965, 6.951, -1.965], [0.0, 0.049, -1.965], [-5.896, 6.951, -1.965], [0.0, 5.61, -1.965], [1.965, 6.951, -1.965], [-3.93, 4.171, 0.0], [-1.965, 8.293, 0.0], [-3.93, 9.732, 0.0], [-5.896, 8.293, 0.0], [0.0, 4.171, 0.0], [-1.965, 2.732, 0.0], [-3.93, 5.61, 1.965], [-1.965, 6.951, 1.965], [0.0, 0.049, 1.965], [-5.896, 6.951, 1.965], [0.0, 5.61, 1.965], [1.965, 6.951, 1.965], [-3.93, 4.171, 3.931], [-1.965, 8.293, 3.931], [-3.93, 9.732, 3.931], [-5.896, 8.293, 3.931], [0.0, 4.171, 3.931], [-1.965, 2.732, 3.931], [-3.939, 5.603, 5.896], [-1.969, 6.94, 5.893], [0.003, 0.043, 5.899], [-5.898, 6.953, 5.896], [-0.005, 5.599, 5.896], [1.962, 6.939, 5.888], [-0.017, 4.157, 7.869], [-3.935, 4.163, 7.871], [-3.921, 9.722, 7.872], [-1.98, 2.727, 7.84], [-1.964, 8.285, 7.848], [-5.894, 8.302, 7.856], [-3.912, 11.2, 9.803], [-3.942, 5.629, 9.819], [-0.026, 5.599, 9.834], [1.947, 6.907, 9.775], [-5.874, 6.97, 9.827], [-1.985, 6.957, 9.838], [-2.074, 8.366, 11.728], [0.033, 4.082, 11.782], [-3.863, 4.127, 11.783], [-1.867, 2.469, 11.835], [-5.814, 8.206, 11.861], [-4.053, 9.956, 11.933], [-4.259, 5.587, 13.716], [2.894, 6.168, 13.723], [-3.619, 7.893, 13.789], [-0.264, 2.806, 13.909], [0.19, 5.234, 13.934], [-2.961, 10.303, 13.948], [-2.353, 4.184, 13.948], [-1.722, 6.542, 13.981], [-6.171, 6.954, 13.956], [-1.017, 8.79, 14.012], [0.948, 7.404, 14.049], [-4.326, 9.787, 15.864], [-3.015, 6.065, 15.92], [-1.642, 2.343, 15.922], [0.953, 3.296, 15.924], [1.612, 5.609, 15.822], [0.278, 0.945, 15.799], [-5.607, 5.116, 15.939], [-2.39, 8.374, 15.857], [-1.021, 4.668, 15.879], [-4.942, 7.466, 15.86], [-0.363, 6.979, 15.992], [-3.613, 3.739, 15.931], [-2.324, 4.201, 17.921], [-1.7, 6.512, 17.942], [-6.258, 6.976, 17.905], [2.259, 3.743, 17.899], [-1.027, 8.832, 17.936], [-4.294, 5.586, 17.928], [0.295, 5.132, 17.939], [0.952, 7.452, 17.936], [2.912, 6.062, 17.898], [-0.338, 2.82, 17.904], [-3.649, 7.915, 17.901], [-3.001, 10.222, 17.874], [-1.676, 2.356, 19.918], [-1.013, 4.662, 19.935], [-5.604, 5.131, 19.927], [-4.948, 7.439, 19.915], [-0.368, 6.982, 19.945], [-3.643, 3.734, 19.929], [0.954, 3.26, 19.919], [1.604, 5.59, 19.915], [-4.29, 9.764, 19.902], [0.295, 0.956, 19.912], [-2.988, 6.043, 19.935], [-2.335, 8.367, 19.926], [2.904, 6.065, 21.889], [-0.36, 2.798, 21.91], [-1.024, 8.857, 21.941], [-4.294, 5.59, 22.026], [0.298, 5.1, 21.936], [0.926, 7.433, 21.931], [-6.247, 6.966, 21.95], [2.26, 3.726, 21.903], [-3.631, 7.892, 21.907], [-2.968, 10.233, 21.925], [-2.332, 4.198, 21.954], [-1.677, 6.51, 21.946]]}, "structure_relaxed_in_r2scan": {"lattice_angstrom": [[3.93, 5.561, 0.0], [-7.861, 5.561, 0.0], [-0.434, 2.932, 39.68]], "species": ["Pd", "Be", "Be", "Be", "Be", "Pd", "Be", "Pd", "Be", "Pd", "Pd", "Pd", "Pd", "Pd", "Be", "Be", "Pd", "Be", "Pd", "Pd", "Be", "Pd", "Ga", "As", "Ga", "As", "As", "Ga", "P", "P", "P", "Ga", "Ga", "Ga", "Ga", "Ga", "Ga", "As", "As", "As", "Ga", "P", "Ga", "P", "Ga", "P", "As", "Ga", "As", "Ga", "As", "Ga", "Ga", "P", "Ga", "P", "Ga", "P", "As", "Ga", "As", "Ga", "As", "Ga", "Ga", "P", "Ga", "P", "Ga", "P", "As", "Ga", "As", "Ga", "As", "Ga", "Ga", "P", "Ga", "P", "Ga", "P", "As", "As", "As", "Ga", "Ga", "Ga", "Ga", "Ga", "Ga", "P", "P", "P", "Ga", "As", "As", "Ga", "Ga", "As", "Be", "Pd", "Pd", "Be", "Pd", "Be", "Pd", "Be", "Pd", "Pd", "Be", "Pd", "Pd", "Pd", "Pd", "Be", "Be", "Pd", "Be", "Be", "Be", "Pd", "Be", "Pd", "Be", "Pd", "Be", "Pd", "Be", "Pd", "Be", "Pd", "Be", "Pd", "Be", "Pd", "Be", "Pd", "Be", "Pd", "Be", "Pd", "Be", "Pd", "Be", "Pd", "Be", "Pd", "Be", "Pd", "Be", "Pd", "Be", "Pd", "Be", "Pd", "Be", "Pd", "Be"], "cartesian_positions_angstrom": [[-3.856, 6.814, -15.895], [-0.591, 1.697, -15.726], [-3.165, 9.125, -15.675], [0.758, 6.37, -15.726], [-1.896, 5.432, -15.712], [0.07, 4.039, -15.792], [-5.812, 8.184, -15.644], [2.713, 4.895, -15.777], [-4.517, 4.49, -15.606], [-2.545, 3.167, -15.709], [-6.482, 5.853, -15.76], [-1.238, 7.738, -15.695], [2.084, 6.746, -13.811], [-4.347, 8.362, -13.71], [1.462, 4.5, -13.815], [-5.313, 6.304, -13.8], [-0.539, 5.901, -13.761], [-3.856, 10.983, -13.831], [0.729, 2.221, -13.756], [-3.268, 5.262, -13.728], [0.194, 8.247, -13.697], [-1.855, 9.548, -13.538], [-2.241, 7.258, -12.401], [-0.066, 4.251, -11.889], [-1.951, 2.647, -11.835], [-3.95, 10.055, -11.859], [-4.024, 4.032, -11.701], [-5.832, 8.379, -11.632], [-1.997, 6.927, -9.947], [1.974, 6.961, -9.795], [-5.845, 6.984, -9.751], [0.002, 5.627, -9.83], [-3.918, 5.577, -9.786], [-3.895, 11.262, -9.729], [-1.972, 8.254, -7.941], [-1.966, 2.73, -7.84], [-5.886, 8.33, -7.81], [-0.005, 4.178, -7.869], [-3.904, 9.735, -7.854], [-3.946, 4.137, -7.843], [-3.93, 5.601, -5.896], [-1.972, 6.954, -5.924], [0.01, 0.051, -5.887], [-5.887, 6.956, -5.88], [-0.007, 5.611, -5.898], [1.969, 6.947, -5.886], [-3.93, 4.171, -3.931], [-1.965, 8.293, -3.931], [-3.93, 9.732, -3.931], [-5.896, 8.293, -3.931], [0.0, 4.171, -3.931], [-1.965, 2.732, -3.931], [-3.93, 5.61, -1.965], [-1.965, 6.951, -1.965], [0.0, 0.049, -1.965], [-5.896, 6.951, -1.965], [0.0, 5.61, -1.965], [1.965, 6.951, -1.965], [-3.93, 4.171, 0.0], [-1.965, 8.293, 0.0], [-3.93, 9.732, 0.0], [-5.896, 8.293, 0.0], [0.0, 4.171, 0.0], [-1.965, 2.732, 0.0], [-3.93, 5.61, 1.965], [-1.965, 6.951, 1.965], [0.0, 0.049, 1.965], [-5.896, 6.951, 1.965], [0.0, 5.61, 1.965], [1.965, 6.951, 1.965], [-3.93, 4.171, 3.931], [-1.965, 8.293, 3.931], [-3.93, 9.732, 3.931], [-5.896, 8.293, 3.931], [0.0, 4.171, 3.931], [-1.965, 2.732, 3.931], [-3.938, 5.604, 5.906], [-1.964, 6.942, 5.891], [0.002, 0.048, 5.898], [-5.897, 6.959, 5.896], [-0.001, 5.597, 5.904], [1.961, 6.946, 5.884], [-0.016, 4.165, 7.876], [-3.933, 4.169, 7.882], [-3.92, 9.722, 7.857], [-1.978, 2.727, 7.841], [-1.964, 8.286, 7.848], [-5.894, 8.297, 7.866], [-3.897, 11.194, 9.785], [-3.942, 5.637, 9.834], [-0.034, 5.61, 9.849], [1.959, 6.892, 9.744], [-5.876, 6.974, 9.827], [-1.996, 6.973, 9.834], [-2.096, 8.358, 11.752], [0.039, 4.088, 11.767], [-3.856, 4.085, 11.768], [-1.855, 2.47, 11.802], [-5.808, 8.191, 11.906], [-4.084, 10.001, 11.919], [-4.255, 5.587, 13.708], [2.887, 6.194, 13.719], [-3.641, 7.893, 13.796], [-0.21, 2.815, 13.898], [0.178, 5.248, 13.941], [-2.961, 10.317, 13.922], [-2.342, 4.177, 13.936], [-1.742, 6.549, 13.962], [-6.178, 6.943, 13.996], [-1.026, 8.803, 14.012], [0.936, 7.42, 14.021], [-4.326, 9.802, 15.852], [-3.009, 6.076, 15.931], [-1.641, 2.332, 15.911], [0.949, 3.312, 15.925], [1.601, 5.606, 15.811], [0.285, 0.96, 15.83], [-5.603, 5.116, 15.958], [-2.394, 8.386, 15.836], [-1.043, 4.674, 15.87], [-4.935, 7.472, 15.861], [-0.36, 6.99, 15.997], [-3.608, 3.755, 15.907], [-2.323, 4.188, 17.916], [-1.703, 6.514, 17.928], [-6.258, 6.984, 17.908], [2.258, 3.746, 17.896], [-1.022, 8.833, 17.938], [-4.295, 5.595, 17.908], [0.288, 5.13, 17.94], [0.968, 7.453, 17.93], [2.908, 6.063, 17.896], [-0.342, 2.817, 17.898], [-3.643, 7.93, 17.896], [-3.002, 10.228, 17.871], [-1.673, 2.354, 19.926], [-1.009, 4.668, 19.943], [-5.602, 5.128, 19.921], [-4.941, 7.442, 19.901], [-0.367, 6.98, 19.931], [-3.647, 3.73, 19.938], [0.958, 3.257, 19.927], [1.605, 5.593, 19.907], [-4.289, 9.766, 19.902], [0.294, 0.957, 19.905], [-2.987, 6.039, 19.92], [-2.336, 8.358, 19.93], [2.915, 6.06, 21.891], [-0.366, 2.805, 21.92], [-1.028, 8.842, 21.933], [-4.28, 5.581, 22.022], [0.31, 5.111, 21.929], [0.932, 7.437, 21.933], [-6.244, 6.954, 21.95], [2.259, 3.729, 21.904], [-3.636, 7.885, 21.895], [-2.967, 10.228, 21.913], [-2.328, 4.197, 21.947], [-1.676, 6.5, 21.941]]}}], "notes_on_the_results": {"notes": ["the search could add or remove atoms at the chemical potentials given, as if from a reservoir, and the interface energy includes what that gained; had the two crystals been their only source, with pure elements left over or the alloy's proportions shifted, the same cells would give 1.43 J/m², or less if those elements reacted in turn"]}, "run_times": ["structure search with the learned potential PET-MAD, 4 runs (106 to 162 atoms): 358 to 709 s each on 16 vCPUs (AMD EPYC, Intel Xeon).", "r²SCAN relaxation in our DFT code, 3 runs (106 to 162 atoms): 68 to 232 s each on 16 vCPUs (AMD EPYC).", "r²SCAN single point in our DFT code (106 atoms): 480 s on 16 vCPUs (Intel Xeon).", "r²SCAN single point in our DFT code, 2 runs (159 to 162 atoms): 274 to 527 s each on 16 vCPUs (AMD EPYC, Intel Xeon)."]}